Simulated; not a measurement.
{"step": "Ta(NH2)Cl3* → TaCl3* + NH2*", "face": "ε-TaN(10-11)", "about": "Part of a network of reactions for the thermal atomic layer deposition of TaN on itself. The slab was cut from the crystal at rev-vdW-DF2's lattice (a = 5.210, c = 2.913 Å), and is 9.2 Å thick, with its lowest 58% of atoms held and N outermost. In rev-vdW-DF2 it had the lowest surface energy of 12 endings with the film's own formula, of 4 low-index faces that aren't polar, each in its smallest cell. In rev-vdW-DF2's tests of this slab with Cl, CO and an adatom, a finer k-mesh than the energies' moved an energy of adsorption by up to 0.02 eV (0.7%), a wider cell (where the site was the same) by 0.006 eV (0.3%), and more held layers by 0.03 eV (1.1%), where the percentages are of those energies' mean size. Vibrations are taken on a rigid slab, so by the reduced mass the stretch of a bond to one of its N, other than H's, can be a quarter or more too low. The film is taken to be this form of the crystal, though it may grow in another, or be amorphous.", "method": "Plane-wave PAW DFT in our DFT code. rev-vdW-DF2 made the structures and vibrations, from starts that learned potentials proposed, and r²SCAN+rVV10, optB88-vdW and RPBE are single points on those structures. optB88-vdW is close kin to rev-vdW-DF2, so their agreement shows little, and RPBE has no dispersion, so it binds large fragments too weakly. A star marks what is adsorbed. Each fragment is alone in its cell on a clean face, where a film that grows is crowded and rough. Energies are electronic, with no zero-point energy unless they say so. The slab is Ta48N48, with its lowest 56 atoms held, in a cell of 1.12 nm² by 25 Å, with a dipole correction. Its k-mesh is 2×2 shifted for structures and 3×3 shifted for energies, which are extrapolated from a Gaussian smearing of 0.2 eV. Each energy had a search for lower electronic states. rev-vdW-DF2's also tested for a magnet, and the other methods have spin only where it found one. Wavenumbers are with the slab held still, so by the reduced mass the stretch of a bond to one of its atoms is too low, by up to about half where that atom is much the lighter. Reactants and products are each at their lowest found, and apart, from runs that aren't among those timed here. Atoms count as bonded within 1.22 times the sum of their covalent radii plus 0.1 Å, and hollows of different stacking aren't told apart.", "search": "The learned potential PET-MAD began 18 scans and 40 guesses with the bonds half made, and refined the lowest, which it also tried at 24 other places. Another learned potential climbed from 32 copies of the lowest tops. DFT tried 3 of the lowest paths, and a lower one may exist. Moves between sites and conformers are taken to be faster than the step. One calculator jumped between all these structures, which is the likely cause of any warning on its trajectory's energy.", "known_errors": ["Against 15 barriers of small molecules on Ru, Rh, Ir and NiAl, derived from measurements (three are those of functionals that match molecular beams, one of them RPBE), the mean absolute error was 0.41 eV (46% of the mean size) in rev-vdW-DF2, 0.50 (55%) in r²SCAN+rVV10, 0.35 (39%) in optB88-vdW and 0.16 (18%) in RPBE. On average rev-vdW-DF2 put the 7 from the gas 0.56 eV (77%) too low, the 5 splittings on the surface 0.29 eV (31%) too low and the 3 recombinations 0.28 eV (22%) too high. In rev-vdW-DF2, 29 differences between them of over 0.2 eV (0.87 on average) were 58% off, and 86% had the right sign. So rev-vdW-DF2 missed our pass mark (0.2 eV and 25%, with differences under 50% off and 85% right in sign). RPBE met it. Trends between faces are barely tested. No measured case had a halogen, a precursor or a large ligand, or was on Mo or a silicide.", "In all 26 whole reactions that were checked against tabulated enthalpies (of metal halides, carbonyls and RuO₄), all four methods put the way from the gaseous precursor to the film too far uphill, by a mean 1.6 to 1.9 eV a molecule (47% to 57% of the mean size). Their spread doesn't show this error, and how it's shared among the steps is unknown.", "A random 162 steps were searched again on PET-MAD alone, about three times as hard and from another seed. In rev-vdW-DF2 its top was over 0.1 eV lower (about 14% of a typical barrier) in 24, and that much higher in 11. Only 10 of the lower ones were converged saddles that lead to the products, and those were at most 0.5 eV lower.", "As a test of the program alone, VASP made r²SCAN+rVV10 single points on the same structures for 1099 steps of smaller fragments without spin. Its barriers differed from our DFT code's by a mean 0.004 eV (0.6% of their mean size), and by at most 0.03."], "outcome": "The top is a saddle that was converged on DFT's forces, with a negative curvature along its mode. DFT relaxations from its two sides gave the structures before and after it. Those could stop at 0.05 eV/Å, so either may be a shelf and no true minimum.", "top_above_the_reactants_eV": {"rev-vdW-DF2": 0.53, "r²SCAN+rVV10": 0.54, "optB88-vdW": 0.5, "RPBE": 0.39, "range": "0.15 eV, 31% of their mean size (0.04 eV without RPBE)"}, "reaction_energy_eV": {"rev-vdW-DF2": -0.43, "r²SCAN+rVV10": -0.47, "optB88-vdW": -0.49, "RPBE": -0.55, "range": "0.12 eV, 25% of their mean size (0.06 eV without RPBE)", "signs": "agree"}, "rates": {"about": "By transition-state theory, at kT/h over the highest in free energy of the top and the two sides, with no tunnelling, diffusion or count of equivalent paths. Where two fragments meet, a constant is per site, and is to be multiplied by both coverages. The adsorbate's atoms vibrate harmonically on a rigid slab, with imaginary modes and those under 50 cm⁻¹ raised to that, which understates the entropy of what is loosely bound.", "°C": [200, 300, 400], "forward": {"rev-vdW-DF2_zero_point_change_to_the_top_eV": -0.06, "rev-vdW-DF2_prefactor_over_the_top_at_300_°C_per_s": "1.0e+13", "log10_rate_constant_per_s": {"rev-vdW-DF2": [7.9, 8.8, 9.5], "r²SCAN+rVV10": [7.8, 8.8, 9.4], "optB88-vdW": [8.3, 9.1, 9.8], "RPBE": [9.4, 10.1, 10.6], "range": [1.6, 1.3, 1.2], "range_without_RPBE": [0.5, 0.3, 0.4]}}, "backward": {"rev-vdW-DF2_zero_point_change_to_the_top_eV": -0.05, "rev-vdW-DF2_prefactor_over_the_top_at_300_°C_per_s": "7.3e+12", "log10_rate_constant_per_s": {"rev-vdW-DF2": [3.0, 4.8, 6.1], "r²SCAN+rVV10": [2.5, 4.4, 5.7], "optB88-vdW": [2.8, 4.6, 5.9], "RPBE": [3.4, 5.1, 6.3], "range": [0.9, 0.7, 0.6], "range_without_RPBE": [0.5, 0.4, 0.4]}}}, "in_rev-vdW-DF2": {"apart": {"Ta(NH2)Cl3*": "Ta to 2 N and 4 Ta; Cl to 2 Ta; Cl to 1 Ta; N to 1 Ta", "TaCl3*": "Ta to 1 N and 3 Ta; Cl to 1 Ta (×2)", "NH2*": "N to 2 Ta"}, "along_the_path": {"before": {"eV_against_the_top_on_the_structures_mesh": -0.47, "parting_Ta1–N5_Å": 2.26, "bonded": "Ta to 2 N and 3 Ta; Cl to 1 Ta; Cl to 2 Ta; N to 1 Ta"}, "top": {"eV_against_the_top_on_the_structures_mesh": 0.0, "parting_Ta1–N5_Å": 3.35, "bonded": "Ta to 2 N and 5 Ta; Cl to 1 Ta; Cl to 2 Ta; N to 1 Ta"}, "after": {"eV_against_the_top_on_the_structures_mesh": -0.78, "parting_Ta1–N5_Å": 3.93, "bonded": "Ta to 2 N and 4 Ta; Cl to 2 Ta (×2); N to 2 Ta"}}, "at_the_top": {"bonds_to_the_slab_Å": {"Ta1–N(s)": [2.07, 2.2], "Ta1–Ta(s)": [2.64, 3.22, 3.53, 3.55, 3.64], "Cl2–Ta(s)": [2.71], "Cl4–Ta(s)": [2.57, 2.91], "N5–Ta(s)": [2.0]}, "own_bonds_Å": {"Ta1–Cl2": 2.47, "Ta1–Cl3": 2.34, "Ta1–Cl4": 2.63, "N5–H6": 1.02, "N5–H7": 1.02}, "bader_charge_e": -0.57, "bader_charges_e": {"Ta1": 1.8, "Cl2": -0.65, "Cl3": -0.6, "Cl4": -0.65, "N5": -1.23, "H6": 0.38, "H7": 0.37}, "work_function_eV": {"clean": 4.28, "with_it": 4.52}, "d_band_centre_of_the_bonded_atoms_when_clean_eV": 0.92, "largest_move_of_a_slab_atom_Å": 0.19, "wavenumbers_cm-1": "101i 50 77 82 97 114 127 153 156 168 187 229 270 340 342 552 561 592 1490 3397 3487", "structure_Å": "Ta1 0.00 0.00 1.09; Cl2 1.51 1.84 1.76; Cl3 -1.08 -0.48 3.11; Cl4 2.11 -1.52 1.44; N5 -2.53 2.14 1.59; H6 -2.00 2.66 2.29; H7 -3.25 1.58 2.06; Ta(s) -1.06 -0.17 -1.32; Ta(s) 0.90 -2.82 -0.87; Ta(s) 0.88 2.45 -0.81; N(s) 1.01 0.38 -0.82; Ta(s) 3.15 -0.19 -0.49; Ta(s) -2.26 2.45 -0.37; N(s) -0.56 -1.74 0.11"}}, "run_times": ["a search for a fragment's poses with the learned potential PET-MAD (103 atoms): 636 s on 16 vCPUs (Intel Xeon).", "a search for a step's saddles with the learned potential PET-MAD (103 atoms): 1,645 s on 16 vCPUs (Intel Xeon).", "rev-vdW-DF2 search for a saddle and its ends in our DFT code, with the learned potential PET-MAD choosing the steps (103 atoms): 1,315 s on 16 vCPUs (AMD EPYC).", "rev-vdW-DF2 relaxation of a slab in our DFT code (96 atoms): 72 s on 16 vCPUs (AMD EPYC).", "rev-vdW-DF2 single point on a slab in our DFT code, with a search for lower electronic states, 3 runs (96 to 103 atoms): 51 to 1,028 s each on 16 vCPUs (AMD EPYC, Intel Xeon).", "r²SCAN+rVV10 single point on a slab in our DFT code, with a search for lower electronic states, 2 runs (96 to 103 atoms): 514 to 894 s each on 16 vCPUs (Intel Xeon).", "optB88-vdW single point on a slab in our DFT code, with a search for lower electronic states, 2 runs (96 to 103 atoms): 78 to 103 s each on 16 vCPUs (AMD EPYC).", "RPBE single point on a slab in our DFT code, with a search for lower electronic states, 2 runs (96 to 103 atoms): 94 to 153 s each on 16 vCPUs (AMD EPYC, Intel Xeon).", "searches for saddles and their ends with a learned potential, and not DFT (103 atoms): 22 s on one shared H100.", "rev-vdW-DF2 force constants of an adsorbate by finite differences in our DFT code, 2 runs (103 atoms): 431 to 615 s each on 16 vCPUs (AMD EPYC)."]}